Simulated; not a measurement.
{"formula": "K3Ca4F12", "space_group": "Im-3", "property": "relaxed structure and formation energy", "method": {"name": "r²SCAN", "program": "dft", "known_error": "On oxides and halides in our tests, it missed measured formation enthalpies by 0.07 eV per atom and volumes by 1% on average. Its competing phases and elements may have used any of our builds. Put on one zero, their energies agreed within 0.13 meV per atom in nine of ten, but about one magnetic run in fifty ended in another state."}, "notes": ["A learned potential took the relaxation's first steps, and DFT finished it. No distortion of lower symmetry was looked for, except any that an order of spins or orbitals brings, so the crystal may be unstable against one.", "The hull is built from a list of measured and predicted phases of these elements, in the same method. Most of those were relaxed by a learned potential and then loosely by DFT, which in a few left the potential's cell as it was.", "The states at the Fermi level are averaged over about 0.1 eV.", "The formation energy is relative to bcc K, fcc Ca and F₂ molecules.", "Our list of phases has no other structure of this formula, so none was compared.", "r²SCAN can give a metal moments that are too large, or that the real one lacks, and can choose the wrong order."], "caution": "Some of these results are doubtful; see the notes after them.", "structure": {"cell": {"a": 8.791}, "sites": [["K", "6b", 0, 0.5, 0.5], ["Ca", "8c", 0.25, 0.25, 0.25], ["F", "24g", 0, 0.2281, 0.294]], "relaxed_in": "r²SCAN", "before_relaxation": {"source": "a calculated one from the Alexandria database", "space_group": "Im-3", "cell": {"a": 8.907}, "sites": [["K", "6b", 0, 0.5, 0.5], ["Ca", "8c", 0.25, 0.25, 0.25], ["F", "24g", 0, 0.2271, 0.2925]]}}, "values": {"formation_energy_eV_per_atom": -3.537, "energy_above_hull_meV_per_atom": 84, "cohesive_energy_eV_per_atom": 4.66, "band_gap_eV": 0.0, "states_at_fermi_level_per_eV_per_atom": 0.87, "unenhanced_sommerfeld_coefficient_mJ_per_K2_per_mol_of_atoms": 2.06, "density_g_per_cm3": 2.47, "volume_Å3_per_atom": 17.88, "magnetic_order": "ferromagnetic", "kind_of_order_is_decided_in_this_method": false, "net_moment_μB_per_formula_unit": 1.0, "dimensions_of_bonding": 3, "is_polar": false, "nearest_neighbours_Å": {"Ca–F": 2.24, "K–F": 2.7}, "neighbours": {"K": "8 F (4 at 2.70 and 4 at 3.00 Å) [4 more F at 3.52 Å]", "Ca": "6 F at 2.24 Å [CaF₆ octahedron, angles 84 to 96°]", "F": "2 Ca at 2.24 Å (158° apart) and 2 K at 2.70 and 3.00 Å"}, "shortest_distances_of_other_pairs_Å": {"K–Ca": 3.81}, "lowest_mixture_of_other_formulas": [{"formula": "CaF2", "space_group": "Fm-3m", "share_of_atoms": 0.632, "formation_energy_eV_per_atom": -4.245, "structure_is_from": "the Materials Project"}, {"formula": "KF", "space_group": "Fm-3m", "share_of_atoms": 0.21, "formation_energy_eV_per_atom": -2.929, "structure_is_from": "the Materials Project"}, {"formula": "KF2", "space_group": "I4/mmm", "share_of_atoms": 0.158, "formation_energy_eV_per_atom": -2.048, "structure_is_from": "our own calculations"}], "energy_above_that_mixture_meV_per_atom": 84}, "notes_on_the_results": {"notes": ["Through its 6 F, Ca shares corners with 6 Ca (Ca–F–Ca 158°). That count leaves out K.", "The relaxed crystal is itself among the listed phases, one from Alexandria.", "The magnetic order is undecided, since the lowest states are too close to rank with confidence.", "The crystal's carriers and moments are those of holes in its anions' p bands. A functional without exact exchange spreads such holes too far, and so can a hybrid on the same symmetric structure. A real crystal would probably trap them, on single anions or in bonds between two, and not be a magnetic metal."]}, "run_times": {"relaxation_and_ground_state": ["The learned potential PET-MAD, first guess at the structure, which DFT may not use (19 atoms): 10 s on 4 vCPUs (AMD EPYC).", "r²SCAN single point, 6 runs (19 atoms): from 12 s (4×4×4 k-mesh, light settings) to 38 s (4×4×4 k-mesh, spin-polarised, light settings) on 4 vCPUs (Intel Xeon), summing to 2.1 min.", "r²SCAN single point, 6 runs (spin-polarised): from 9 s (19 atoms, 4×4×4 k-mesh, light settings) to 24 s (19 atoms, 256 k-points) on 16 vCPUs (Intel Xeon), summing to 96 s.", "r²SCAN relaxation (19 atoms, 5×5×5 k-mesh, spin-polarised, 5 steps): 14 s on 16 vCPUs (Intel Xeon).", "r²SCAN single point with band energies, 2 runs (19 atoms, 256 k-points, spin-polarised): 24 s (bands at 12 k-points) and 28 s (bands at 59 k-points) on 16 vCPUs (Intel Xeon).", "Together these used 52 vCPU-minutes."]}}